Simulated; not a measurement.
{"formula": "NbMoPt14", "space_group": "P4/mmm", "property": "electric field gradients and quadrupole couplings", "method": {"name": "r²SCAN", "program": "dft", "known_error": "In our tests on 74 crystals, 83 quadrupole couplings of various elements lay typically 10% from the measured ones, and within 25% four times in five, though small ones can be far off."}, "notes": ["Spin–orbit coupling is left out, which can move the gradients at and beside Pt. In our tests it moved some heavy elements' by next to nothing, and Bi's in Bi₂Se₃ by over half."], "caution": "Some of these results are doubtful; see the notes after them.", "values": {"sites": null}, "structure": {"cell": {"a": 5.567, "c": 7.932}, "sites": [["Nb", "1a", 0, 0, 0], ["Mo", "1c", 0.5, 0.5, 0], ["Pt", "1b", 0, 0, 0.5], ["Pt", "1d", 0.5, 0.5, 0.5], ["Pt", "2e", 0, 0.5, 0.5], ["Pt", "2f", 0, 0.5, 0], ["Pt", "8r", 0.2511, 0.2511, 0.2417]], "relaxed_in": "r²SCAN", "starting_structure": "a calculated one from the Alexandria database"}, "ground_state": {"method": "r²SCAN", "program": "dft", "energy_above_hull_meV_per_atom": 38, "magnetic_order": "none"}, "notes_on_the_results": {"notes": ["The gradients are for atoms at rest. Vzz is the tensor's principal value of largest size, in 10²¹ V/m², and η its asymmetry. A site's number counts its element's sites in the structure's order. None is given as a value, since a gradient at Pt didn't settle.", "The gradient at Pt1 didn't settle, since its Vzz of about −0.07 changes by 0.50 on a coarser mesh of k-points.", "The gradient at Pt2 didn't settle, since its Vzz of about −1.09 changes by 0.62 on a coarser mesh of k-points.", "The gradient at Pt3 didn't settle, since its Vzz of about +2.16 changes by 0.55 on a coarser mesh of k-points.", "At Pt4, Vzz = −8.52 along c and η = 0.76.", "At Pt5, Vzz = −2.68 at right angles to c and η = 0.59. A coarser mesh of k-points changes it by 9%.", "By Löwdin's projections, Pt4's d orbitals hold 8.90 electrons, and dxy + dx²−y² − (dxz + dyz)/2 − dz² is −0.04, with z along the axis of Vzz; Pt5's d orbitals hold 8.92 electrons, and dxy + dx²−y² − (dxz + dyz)/2 − dz² is −0.01, with z along the axis of Vzz. These counts move charge from anions to cations, so they compare only between sites with like neighbours, and to about 0.03 electron. A positive imbalance makes Vzz more positive, but uneven p orbitals, which aren't counted, often outweigh it.", "Vzz at other sites: Nb −1.59, Mo +1.06.", "At another element's site that isn't called unsure, a coarser mesh of k-points may change the gradient by up to a quarter, or by 0.04 × 10²¹ V/m² where it is small."]}, "run_times": {"this_property": ["r²SCAN single point with electric field gradients (16 atoms, 768 k-points, 800 eV cutoff): 73 s on 16 vCPUs (Intel Xeon).", "r²SCAN single point with electric field gradients (16 atoms, 392 k-points, 800 eV cutoff): 2.8 min on 4 vCPUs (Intel Xeon).", "r²SCAN single point (16 atoms, 864 k-points): 44 s on 16 vCPUs (Intel Xeon).", "Together these used 42 vCPU-minutes."]}}